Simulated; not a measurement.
{"formula": "BaGeO3", "space_group": "Pm-3m", "property": "orbital make-up of the electronic states", "method": {"name": "r²SCAN, with Löwdin's projections of the states", "program": "our DFT code", "known_error": "In our tests on 61 crystals, our DFT code and VASP agreed within 0.05 eV on a centre and 1 point on a share nine times in ten, but another choice of orbitals often changes a share by 10 to 60% of itself, and typically moves a centre by 0.1 eV, or by 0.3 for an early metal's d and 0.7 for a metal's p."}, "notes": ["Our DFT code projects the states on free atoms' orbitals, made orthogonal by Löwdin's method, and our own script averages over energy, so counts and shares are approximate.", "A shell's centre is the mean energy of the middle 80% of its filled states, over all its element's atoms, and its marks are the means around their 10% and 90% points. Its count includes its share of the bonds, so a formally empty shell has one too.", "What a shell has below the lowest energy that is counted, as in the 2s bands of N, O and F, is left out, so its count can be short.", "Energies are from the Fermi level, and states are counted down to −12 eV, or −17 for Ba 5p and Ge 4s. A shell may have gaps between its marks, so its centre is a mean and needn't be a level. Weight in a distant band can pull a mark far out, and the centre too.", "Densities of states are of both spins, and are converged to about 5%, except beside narrow peaks and in dips. Those at the Fermi level are averaged over about 0.1 eV, so beside a steep edge they take in its tail.", "The rest of the states lies in shells that aren't named, such as most elements' outer s, or in no orbital, as between the atoms. Most metals' empty p shells aren't projected on, so their neighbours' counts and shares take in part of that weight.", "The empty d shell of Ba is projected on for the shares, and not for the counts.", "The d shell of Ba is wide enough to take in part of the neighbours' states, so its weight at the Fermi level can be too high.", "These states are calculated without spin–orbit coupling, which would split Ba 5p."], "caution": "Some of these results are doubtful; see the notes after them.", "values": {"filled_shells": {"Ba 5p": {"electrons_per_atom": 5.9, "centre_eV": -9.6, "lower_mark_eV": -10.0, "upper_mark_eV": -6.7}, "Ge 4s": {"electrons_per_atom": 0.6, "centre_eV": -8.02, "lower_mark_eV": -9.7, "upper_mark_eV": -4.8}, "Ge 4p": {"electrons_per_atom": 1.0, "centre_eV": -4.88, "lower_mark_eV": -8.3, "upper_mark_eV": -2.3}, "O 2p": {"electrons_per_atom": 5.2, "centre_eV": -2.05, "lower_mark_eV": -6.4, "upper_mark_eV": -0.4}}, "states_at_the_fermi_level_per_eV_per_atom": 0.007, "mean_states_per_eV_per_atom_in_ranges_from_the_fermi_level": {"−1.5 to 0 eV": 0.86, "−0.3 to 0 eV": 0.68, "0 to 0.3 eV": 0.002, "0 to 1.5 eV": 0.008}, "shares_at_the_fermi_level_percent": {"O 2p": 97, "Ba 5d": 1, "the rest": 1}, "states_at_the_fermi_level_per_eV_per_atom_of_its_element": {"Ba 5d": 0.0, "Ge 4s": 0.0, "Ge 4p": 0.0, "O 2p": 0.011}}, "structure": {"cell": {"a": 3.917}, "sites": [["Ba", "1a", 0, 0, 0], ["Ge", "1b", 0.5, 0.5, 0.5], ["O", "3c", 0, 0.5, 0.5]], "relaxed_in": "r²SCAN", "starting_structure": "a guess, made by putting other elements into a known structure and scaling its cell"}, "ground_state": {"method": "r²SCAN", "program": "our DFT code", "energy_above_hull_meV_per_atom": 196, "magnetic_order": "none"}, "notes_on_the_results": {"notes": ["Averaged over about 0.1 eV, the curve that gives the ranges' means has 0.166 at its own Fermi level, so the figures at the Fermi level depend much on how the states are smeared and sampled.", "Within 1.5 eV of the Fermi level the density of states, per eV and atom and averaged over about 0.1 eV, is highest (1.17) at −0.85 eV. It stays above half of that from −2.03 to −0.12 eV, which reaches beyond those 1.5 eV. Unaveraged, it is under 0.002, as in a gap or a very light band, from about +0.05 to +0.30 eV.", "The remaining notes are on the crystal's structure and ground state.", "The crystal's relaxation began in space group Pnma with 20 atoms in the primitive cell, and ended within 0.03 Å of the higher symmetry of space group Pm-3m.", "The crystal lies 196 meV per atom above another structure of this formula, one from OQMD in space group C2/c.", "Another structure of this formula, one from the Materials Project in space group P2_12_12_1, lies 181 meV per atom below the crystal.", "The ground state's bands, in r²SCAN, touch or overlap only slightly, and that functional can close a real gap."]}, "run_times": {"this_property": ["Our DFT code, r²SCAN single point with density of states, 2 runs (5 atoms, 9×9×9 k-mesh, 17×17×17 k-mesh for the density of states): 7 to 9 s each on 4 vCPUs (AMD EPYC).", "Of these, the runs added for the analysis of the shells (methods run: r²SCAN) used 28 vCPU-seconds.", "Of these, the runs added for the analysis of the Fermi level (methods run: r²SCAN) used 36 vCPU-seconds.", "A calculation may also rest on runs that weren't added for it."]}}